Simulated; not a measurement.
{"formula": "Ag2Hf(BO3)2", "space_group": "C2/m", "property": "elastic stiffness", "method": {"name": "r²SCAN, from the stresses under small strains with the atoms relaxed, at 0 K", "program": "dft", "known_error": "In our tests of r²SCAN on semiconductors and insulators without moments, the bulk modulus was typically 6% from the measured one (167 crystals), and the shear modulus 4%, mostly too high (57)."}, "notes": ["The values leave out spin–orbit coupling.", "The remaining notes are on the crystal's structure and ground state.", "r²SCAN puts Cu's and Ag's filled d levels too high, so such a compound's gap is typically 0.8 to 1.5 eV too narrow, and can close."], "caution": "Some of these results are doubtful; see the notes after them.", "structure": {"cell": {"a": 9.038, "b": 5.243, "c": 6.574, "beta": 123.99}, "sites": [["Ag", "4i", 0.1891, 0, 0.6345], ["Hf", "2a", 0, 0, 0], ["B", "4i", 0.4357, 0, 0.2233], ["O", "4i", 0.2727, 0, 0.1878], ["O", "8j", 0.0218, 0.2746, 0.2434]], "relaxed_in": "r²SCAN", "starting_structure": "a calculated one from the Alexandria database"}, "values": {"bulk_modulus_GPa": null, "shear_modulus_GPa": null, "young_modulus_GPa": null, "poisson_ratio": null, "elastically_stable": null, "elastic_constants_GPa": null, "density_g_per_cm3": 6.58}, "ground_state": {"method": "r²SCAN", "program": "dft", "energy_above_hull_meV_per_atom": 41, "magnetic_order": "none"}, "notes_on_the_results": {"notes": ["A strain of about 1% moves atoms by up to 0.49 Å, and that cell ends about 24 meV per atom below the relaxed crystal. So the crystal is unstable, or only a small barrier keeps it from a lower structure, and there are no reliable elastic constants. Atoms of the site O2, counting that element's sites in the structure's order, move furthest, one of them roughly along [201], under the strain ε₂ = −1%, ε₄ = +1.5% (x along a and y in the plane of a and b).", "A linear fit to the stresses all the same gives, in GPa, C₁₁ = 283, C₁₂ = 111, C₁₃ = 53.6, C₂₂ = 247, C₂₃ = 64.6, C₃₃ = 82.3, C₄₄ = −7.0, C₅₅ = 11.2, C₆₆ = 73.5, C₁₅ = 24.3, C₂₅ = −0.2, C₃₅ = −4.3, C₄₆ = 2.2 (atoms relaxed under strains of about 1%, x along a and y in the plane of a and b). By those the crystal would be mechanically unstable, but such a fit can't show that it is. These numbers may be far off, and don't count as results.", "That fit includes the lower structure's stress, so its numbers aren't this crystal's."]}, "run_times": {"this_property": ["r²SCAN relaxation in a fixed cell for the elastic constants, 8 runs (11 atoms, 160 k-points): from 9 s (7 steps) to 55 s (9 steps) on 16 vCPUs, summing to 3.6 min."]}}